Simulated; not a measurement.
{"formula": "Ga2NpCl6", "space_group": "P4_2/mnm", "property": "electric field gradients and quadrupole couplings", "method": {"name": "r²SCAN+U (U = 1 eV on Np)", "program": "dft", "known_error": "In our tests on 74 crystals, none a known magnet or with a U, 83 quadrupole couplings lay typically 10% from the measured ones, but small ones can be far off, and in four salts with nearly degenerate d orbitals Fe's Mössbauer splittings were mostly 1.6 to 3 times too large."}, "notes": ["The gradients are for atoms at rest. Vzz is the tensor's principal value of largest size. A coupling is the size of eQVzz/h, for the isotope's tabulated quadrupole moment Q (Stone, IAEA, INDC(NDS)-0833, 2021). A site's number counts its element's sites in the structure's order.", "Spin–orbit coupling is left out, which can move the gradients at and beside Np. In our tests it moved some heavy elements' by next to nothing, and Bi's in Bi₂Se₃ by over half.", "The gradients are those of the magnetic state, whose order, uneven filling of the orbitals or slight distortion can give a site a gradient or an asymmetry that the structure's symmetry forbids. Where it makes a site's atoms differ, the largest is given. An NQR line leaves out the hyperfine field of that order, which would split it.", "The remaining notes are on the crystal's structure and ground state.", "The ground state's moments on neptunium are the spins alone, without the orbital moments that spin–orbit coupling brings. The real moments on neptunium, and their order, may be quite different, or they may vanish.", "r²SCAN+U can choose the wrong magnetic order, or give one to a crystal that really has none."], "caution": "Some of these results are doubtful; see the notes after them.", "values": {"sites": {"Ga": {"Vzz_1e21_V_per_m2": 1.14, "asymmetry": 0.84, "isotope": "69Ga", "quadrupole_coupling_size_MHz": 4.71, "highest_NQR_line_MHz": 2.62}, "Np": {"Vzz_1e21_V_per_m2": null}, "Cl1": {"Vzz_1e21_V_per_m2": 6.39, "asymmetry": 0.54, "Vzz_axis": "at right angles to c (towards a neighbouring Np)", "isotope": "35Cl", "quadrupole_coupling_size_MHz": 12.6, "highest_NQR_line_MHz": 6.61}, "Cl2": {"Vzz_1e21_V_per_m2": -6.02, "asymmetry": 0.47, "Vzz_axis": "at right angles to c", "isotope": "35Cl", "quadrupole_coupling_size_MHz": 11.9, "highest_NQR_line_MHz": 6.16}}}, "structure": {"cell": {"a": 6.79, "c": 12.692}, "sites": [["Ga", "4e", 0, 0, 0.3315], ["Np", "2a", 0, 0, 0], ["Cl", "4f", 0.2708, 0.2708, 0], ["Cl", "8j", 0.3148, 0.3148, 0.3467]], "relaxed_in": "r²SCAN+U (U = 1 eV on Np)", "starting_structure": "a calculated one from the Alexandria database"}, "ground_state": {"method": "r²SCAN+U", "program": "dft", "energy_above_hull_meV_per_atom": 210, "magnetic_order": "antiferromagnetic", "kind_of_order_is_decided_in_this_method": false}, "notes_on_the_results": {"notes": ["In 10²¹ V/m², Vzz comes out as +12.7 (asymmetry 0.18) at Np. That isn't given as a value, since the f shell may be partly filled, and this calculation can't be relied on for which of its orbitals are filled.", "By Löwdin's projections, Cl1's p orbital along the axis of Vzz holds 1.68 electrons, and the two across it 1.83 each on average; Cl2's p orbital along the axis of Vzz holds 1.87 electrons, and the two across it 1.74 each on average. These counts move charge from anions to cations, so they compare only between sites with like neighbours, and to about 0.03 electron. In our tests an imbalance of under 0.2 electron followed the gradient poorly.", "Where the asymmetry is near 1, Vzz's sign and axis say little.", "The remaining notes are on the crystal's structure and ground state.", "The magnetic order is undecided, since the lowest states are too close to rank with confidence.", "The gap depends on the order: in r²SCAN+U and on the same k-points, another state, with a net moment of 3.0 μB per formula unit, has a gap that is 0.15 eV narrower.", "The electrons with a U may settle in several states, and this is the lowest that a search found in this cell."]}, "run_times": {"this_property": ["r²SCAN+U single point with electric field gradients (36 atoms, 32 k-points, spin-polarised): 78 s on 16 vCPUs (Intel Xeon).", "r²SCAN+U single point (36 atoms, 32 k-points, spin-polarised): 2.5 min on 16 vCPUs (Intel Xeon).", "Together these used 61 vCPU-minutes."]}}